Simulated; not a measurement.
{"formula": "TiNb6Mo3", "space_group": "P2_1/m", "property": "orbital make-up of the electronic states", "method": {"name": "r²SCAN, with Löwdin's projections of the states", "program": "our DFT code", "known_error": "In our tests on 61 crystals, our DFT code and VASP agreed within 0.05 eV on a centre and 1 point on a share nine times in ten, but another choice of orbitals often changes a share by 10 to 60% of itself, and typically moves a centre by 0.1 eV, or by 0.3 for an early metal's d and 0.7 for a metal's p."}, "notes": ["Our DFT code projects the states on free atoms' orbitals, made orthogonal by Löwdin's method, and our own script averages over energy, so counts and shares are approximate.", "A shell's centre is the mean energy of the middle 80% of its filled states, over all its element's atoms, and its marks are the means around their 10% and 90% points. Its count includes its share of the bonds, so a formally empty shell has one too.", "Energies are from the Fermi level, and states are counted down to −17 eV. A shell may have gaps between its marks, so its centre is a mean and needn't be a level. Weight in a distant band can pull a mark far out, and the centre too.", "Densities of states are of both spins, and are converged to about 5%, except beside narrow peaks and in dips. Those at the Fermi level are averaged over about 0.1 eV, so beside a steep edge they take in its tail.", "The rest of the states lies in shells that aren't named, such as most elements' outer s, or in no orbital, as between the atoms. Most metals' empty p shells aren't projected on, so their neighbours' counts and shares take in part of that weight."], "values": {"filled_shells": {"Ti 3d": {"electrons_per_atom": 2.8, "centre_eV": -1.23, "lower_mark_eV": -3.0, "upper_mark_eV": -0.2}, "Nb 4d": {"electrons_per_atom": 4.2, "centre_eV": -1.88, "lower_mark_eV": -3.6, "upper_mark_eV": -0.4}, "Mo 4d": {"electrons_per_atom": 5.3, "centre_eV": -1.97, "lower_mark_eV": -3.6, "upper_mark_eV": -0.5}}, "states_at_the_fermi_level_per_eV_per_atom": 0.92, "mean_states_per_eV_per_atom_in_ranges_from_the_fermi_level": {"−1.5 to 0 eV": 1.3, "−0.3 to 0 eV": 1.06, "0 to 0.3 eV": 0.87, "0 to 1.5 eV": 0.61}, "shares_at_the_fermi_level_percent": {"Nb 4d": 49, "Mo 4d": 20, "Ti 3d": 15, "the rest": 15}, "states_at_the_fermi_level_per_eV_per_atom_of_its_element": {"Ti 3d": 1.39, "Nb 4d": 0.76, "Mo 4d": 0.62}}, "structure": {"cell": {"a": 7.988, "b": 4.546, "c": 9.764, "beta": 105.21}, "sites": [["Ti", "2e", 0.0474, 0.25, 0.4039], ["Nb", "2e", 0.165, 0.25, 0.7066], ["Nb", "2e", 0.3544, 0.25, 0.2995], ["Nb", "2e", 0.5501, 0.25, 0.9018], ["Nb", "2e", 0.7378, 0.25, 0.4927], ["Nb", "2e", 0.8562, 0.25, 0.7909], ["Nb", "2e", 0.9433, 0.25, 0.0971], ["Mo", "2e", 0.2491, 0.25, 0.0026], ["Mo", "2e", 0.4502, 0.25, 0.6003], ["Mo", "2e", 0.6499, 0.25, 0.1987]], "relaxed_in": "r²SCAN", "starting_structure": "a calculated one from the Alexandria database"}, "ground_state": {"method": "r²SCAN", "program": "our DFT code", "energy_above_hull_meV_per_atom": 19, "magnetic_order": "none"}, "notes_on_the_results": {"notes": ["Within 1.5 eV of the Fermi level the density of states, per eV and atom and averaged over about 0.1 eV, is highest (1.61) at −0.60 eV. It stays above half of that from −2.23 to +0.28 eV, which reaches beyond those 1.5 eV. Within 1.5 eV of the Fermi level it is lowest (0.49) at +0.80 eV."]}, "run_times": {"this_property": ["Our DFT code, r²SCAN single point with density of states (20 atoms, 160 k-points, 945-point k-mesh for the density of states): 76 s on 16 vCPUs (AMD EPYC)."]}}